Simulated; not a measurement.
{"formula": "C9H12O8Zn", "space_group": "P-1", "property": "band gap under pressure", "method": {"name": "r²SCAN+rVV10, from cells of slightly less and more volume with the shape and atoms relaxed, at 0 K", "program": "dft", "known_error": "In our tests of r²SCAN on nine mostly stiff crystals without moments, the gap's dE/d ln V was on average 1.0 eV from the measured one and its dE/dP 7 meV per GPa, though a soft crystal's error per GPa can be many times that."}, "notes": ["Its molecules, chains or layers are only weakly bound to one another, so the modulus, and any slope per GPa, is rough.", "The remaining notes are on the crystal's structure and ground state.", "The gap in r²SCAN+rVV10 is typically 20 to 30% too narrow, by our tests."], "structure": {"cell": {"a": 7.483, "b": 8.412, "c": 9.613, "alpha": 112.22, "beta": 91.31, "gamma": 102.51}, "sites": [["Zn", "2i", 0.0944, 0.3952, 0.1149], ["H", "2i", 0.1284, 0.3673, 0.5445], ["H", "2i", 0.1784, 0.9045, 0.0086], ["H", "2i", 0.1715, 0.6925, 0.6141], ["H", "2i", 0.2321, 0.0051, 0.7324], ["H", "2i", 0.2625, 0.7446, 0.917], ["H", "2i", 0.3121, 0.9121, 0.2681], ["H", "2i", 0.3578, 0.5959, 0.5421], ["H", "2i", 0.3737, 0.6605, 0.2797], ["H", "2i", 0.404, 0.8128, 0.6884], ["H", "2i", 0.4507, 0.5116, 0.1579], ["H", "2i", 0.4327, 0.237, 0.0735], ["H", "2i", 0.454, 0.6739, 0.0272], ["C", "2i", 0.12, 0.306, 0.7981], ["C", "2i", 0.1752, 0.2504, 0.5321], ["C", "2i", 0.1802, 0.1984, 0.6525], ["C", "2i", 0.2214, 0.2056, 0.2651], ["C", "2i", 0.2259, 0.1485, 0.3942], ["C", "2i", 0.2334, 0.0439, 0.637], ["C", "2i", 0.2762, -0.0069, 0.3764], ["C", "2i", 0.278, 0.9399, 0.4973], ["C", "2i", 0.3132, 0.7185, 0.587], ["O", "2i", 0.0222, 0.4081, 0.7931], ["O", "2i", 0.1506, 0.7895, 0.9222], ["O", "2i", 0.1754, 0.35, 0.2911], ["O", "2i", 0.1704, 0.2846, 0.9149], ["O", "2i", 0.2648, 0.1129, 0.1397], ["O", "2i", 0.3244, 0.7839, 0.4692], ["O", "2i", 0.3692, 0.5929, 0.1711], ["O", "2i", 0.4568, 0.6736, 0.9253]], "relaxed_in": "r²SCAN+rVV10", "starting_structure": "a measured one from the Crystallography Open Database"}, "values": {"gap_slope_with_pressure_meV_per_GPa": -153, "gap_slope_with_log_volume_eV": 2.95, "least_direct_gap_slope_with_log_volume_eV": 2.72, "hydrostatic_bulk_modulus_GPa": 19.3}, "ground_state": {"method": "r²SCAN+rVV10", "program": "dft", "energy_above_hull_meV_per_atom": 140, "band_gap_eV": 2.84, "magnetic_order": "none"}, "notes_on_the_results": {"notes": ["With 2% less and more volume (steps of 0.02 in ln V), and the shape and atoms relaxed, the pressure changes by +0.41 and −0.36 GPa, which is a bulk modulus of 19.3 GPa. Each 1% of volume changes a by 0.36%, b by 0.56% and c by 0.07%, and the angles too.", "The r²SCAN+rVV10 gap changes by −59 meV when squeezed and by +59 meV when stretched, so dE/d ln V is 2.95 eV and dE/dP is −153.0 meV per GPa.", "The least direct gap changes by −54 meV when squeezed and by +54 meV when stretched, so its dE/d ln V is 2.72 eV and its dE/dP is −141.1 meV per GPa."]}, "run_times": {"this_property": ["r²SCAN+rVV10 relaxation in a fixed cell, 11 runs (60 atoms, 80 k-points): from 29 s (1 step) to 1.8 min (9 steps) on 16 vCPUs (AMD EPYC), summing to 14 min.", "r²SCAN+rVV10 single point with band energies, 3 runs (60 atoms, 18 k-points): from 19 s (bands at 57 k-points) to 24 s (bands at 81 k-points) on 16 vCPUs (AMD EPYC), summing to 64 s.", "Together these used 4.1 vCPU-hours."]}}